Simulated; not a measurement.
{"formula": "Na2ZnCl4", "space_group": "Pnma", "property": "lattice thermal conductivity", "of": {"temperature_K": 600}, "method": {"name": "the phonons' Boltzmann equation with three-phonon, four-phonon and isotope scattering, and wave-like tunnelling between branches, on forces from r²SCAN", "program": "Our DFT code, phono3py 4.13 and FourPhonon 1.3, with our own scripts for the force constants", "known_error": "In our tests near 300 K, some in PBEsol, crystals that were too anharmonic for this method or had imaginary modes came out at 0.3 to 4 times the measured value."}, "notes": ["The crystal is taken as perfectly ordered, and any mixing of its elements on one kind of site, as in a solid solution, would usually lower the conductivity, and greatly if their masses differ widely.", "An element's sites are numbered in the order in which the structure lists them.", "Wavevectors q are in the reciprocal axes of the conventional cell.", "The remaining notes are on the crystal's structure and ground state.", "The gap of a halide in r²SCAN is typically 25 to 35% too narrow, by our tests."], "caution": "Some of these results are doubtful; see the notes after them.", "values": {"conductivity_W_per_m_K": null}, "structure": {"cell": {"a": 13.672, "b": 8.025, "c": 6.385}, "sites": [["Na", "4a", 0, 0, 0], ["Na", "4c", 0.23, 0.25, 0.4912], ["Zn", "4c", 0.4085, 0.25, 0.9116], ["Cl", "4c", 0.0623, 0.25, 0.7322], ["Cl", "4c", 0.4085, 0.25, 0.2626], ["Cl", "8d", 0.1656, 0.5255, 0.2595]], "relaxed_in": "r²SCAN", "starting_structure": "a calculated one from the Materials Project"}, "ground_state": {"method": "r²SCAN", "program": "our DFT code", "energy_above_hull_meV_per_atom": 0, "magnetic_order": "none"}, "notes_on_the_results": {"notes": ["The conductivity isn't settled, since in displacements as large as thermal motion's at 600 K the cubic forces are 41.6% of the harmonic ones, and we trust force constants of the lattice at rest only up to 30%. The fitted force constants give no imaginary phonon.", "Its phonons' widths are on average 16.1% of their frequencies, counting none as over 100%, where we trust this perturbation theory only up to 8%. Without four-phonon scattering, whose calculated rates are unsure once they are so high, the mean width would be 8.1%. The solution itself came to 0.61 W/(m K), as a mean over directions. That and the figures below may be far off, and count as no values. In our tests, crystals that were too anharmonic mostly came out at 0.4 to 0.9 times their measured conductivities, but CuI at 4 times. The force constants were fitted to the forces in 50 randomly displaced supercells, with Born charges found by perturbation theory in our DFT code with r²SCAN.", "By direction, the solution came to 0.49 W/(m K) along a, 0.60 along b and 0.74 along c.", "The heat capacity is 1.63 MJ/(m³ K). In displacements as large as classical thermal motion's, the cubic forces are 42% of the harmonic ones. The strongest bonds set that figure, which says little of a loosely held atom. Over all the modes, most of which carry little heat, the phonons' widths are on average 16.1% of their frequencies, and would be 8.1% without four-phonon scattering. Four-phonon collisions make 25% of the scattering of those that carry the heat.", "Half of the heat is carried by phonons below 31 cm⁻¹, and nine tenths below 83, in a spectrum that reaches 329 and whose widest gap runs from 228 to 261. Half is carried by free paths of over 6.6 nm, in modes that hold 0.80% of the heat capacity. Half is carried by phonons that are faster than 1.7 km/s, and half by those that live longer than 3.3 ps. These medians follow whichever modes still carry the heat, so more scattering can raise them.", "By frequency, in steps of 20 cm⁻¹ from zero, the shares of the heat are 23, 46, 14, 6, 3 and 2%, with 5% above 120. By branch, counted from the lowest at each wavevector, the first 6 carry 19, 25, 17, 6, 6 and 2%, and the other 78 together 24%.", "These are the 8 modes with the largest shares of the heat on this mesh of 189 wavevectors, each with its number of equivalent wavevectors, its frequency, speed and lifetime, and their joint share: branch 3 at q = (0, 0, 1/9), ×2, 24 cm⁻¹, 4.1 km/s, 10 ps, 5.0%; branch 2 at q = (1/3, 1/7, 1/9), ×8, 22 cm⁻¹, 1.8 km/s, 8.6 ps, 3.3%; branch 2 at q = (1/3, 0, 1/9), ×4, 19 cm⁻¹, 1.8 km/s, 14 ps, 3.2%; branch 2 at q = (0, 1/7, 1/9), ×4, 16 cm⁻¹, 1.9 km/s, 16 ps, 3.1%; branch 3 at q = (0, 1/7, 0), ×2, 20 cm⁻¹, 3.2 km/s, 9.4 ps, 2.9%; branch 3 at q = (0, 1/7, 1/9), ×4, 31 cm⁻¹, 3.6 km/s, 3.6 ps, 2.6%; branch 3 at q = (1/3, 0, 0), ×2, 26 cm⁻¹, 2.9 km/s, 5.5 ps, 2.2%; branch 5 at q = (1/3, 1/7, 1/9), ×8, 40 cm⁻¹, 3.0 km/s, 1.9 ps, 2.1%. The modes nearest Γ also stand for the longer waves that the mesh misses, so their shares, and those of the lowest frequencies, depend on the mesh. The four-phonon rates are sampled at random, so the lifetime and share of a mode that is scattered mostly that way can be far off.", "It would be 19% higher without four-phonon scattering, the same with one isotope of each element, and the same by relaxation times, which treat every collision as resisting the flow. Tunnelling between modes gives 47% of it, or 0.29 W/(m K), which is left out of the shares of the heat above. Our own correction for the longest sound waves, which phono3py's mesh samples poorly, gives 8% of the conductivity. In grains of 100 nm, whose walls scatter every phonon, it is 0.58 W/(m K), or 95% as much. That includes 0.29 W/(m K) of tunnelling, which was calculated again with the walls' scattering added to the modes' widths. Of the heat in those grains, tunnelling aside, half is carried below 33 cm⁻¹ and nine tenths below 89, and the lowest three branches carry 59%. With tunnelling, the conductivity within such a grain is 0.46 W/(m K) along a, 0.57 along b and 0.70 along c. Tunnelling isn't calculated again for the mean values without four-phonon scattering and with one isotope of each element, but is held at 0.29 W/(m K).", "By the fitted force constants, the lowest optical mode at Γ is 34 cm⁻¹, moving the atoms mostly along b, with 56% of its kinetic energy on Cl (27% on Cl1 and 16% on Cl3), 26% on Zn and 18% on Na (16% on Na1); and the lowest mode of the waves that double the cell, at q = (1/2, 0, 0), is 21 cm⁻¹, moving the atoms mostly along b, with 56% of its kinetic energy on Cl (27% on Cl3 and 16% on Cl1), 27% on Zn and 18% on Na. Under 40 cm⁻¹ the fit can be off by tens of cm⁻¹, and can hide a weak instability. A mode can be low because its atoms are heavy, so these shares needn't show which atom is held most loosely.", "At 600 K its phonons are strongly damped. Heat then also shifts their frequencies, which is left out, and can change the value by a third or more.", "A separate calculation of its harmonic spectrum, by frozen waves, found no imaginary mode at its own wavevectors.", "The remaining notes are on the crystal's structure and ground state.", "Only estimates put some other structures of this formula higher, so one may still be lower. They rest partly on a stored DFT result in ABINIT's r²SCAN, shifted by a fit to the scale of our DFT code's r²SCAN, and partly on structures that a learned potential relaxed, and DFT didn't."]}, "run_times": {"this_property": ["Drawing of randomly displaced supercells: 2 s on 4 vCPUs (AMD EPYC).", "Our DFT code, r²SCAN single point, 54 runs: from 9 s (84 atoms, 2 k-points) to 37 s (140 atoms, 4 k-points) on 16 vCPUs (AMD EPYC), summing to 14 min.", "Our DFT code, r²SCAN DFPT permittivity and Born charges with their ground state (28 atoms, 18 k-points, further k-points of its own for the field's response): 21 s on 16 vCPUs (AMD EPYC).", "phono3py and FourPhonon, phonon Boltzmann transport with three-phonon scattering and randomly sampled four-phonon processes, after a fit of force constants to given forces (28 atoms, 189 three-phonon q-points): 4.3 min on 16 vCPUs (AMD EPYC).", "Together these used 4.8 vCPU-hours."]}}